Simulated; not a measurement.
{"formula": "Y6Fe2Bi", "space_group": "Immm", "property": "plasma frequency and Fermi velocity", "method": {"name": "r²SCAN", "program": "The DFT code and BoltzTraP2 26.3.1", "known_error": "In our tests on 28 metals, its plasma frequencies missed the measured ones by 13% in the median and were mostly too high, most of all in the magnets Fe and FeSn, at 1.7 and 2.6 times the measured."}, "notes": ["BoltzTraP2 interpolated the bands from 512 irreducible k-points. The sums over the Fermi surface are at 300 K, without spin–orbit coupling. The plasma frequency is Drude's, unscreened. All electrons are taken to have one mean free path λ, which isn't calculated. Correlations that make electrons heavier are left out.", "These are the figures of the magnetic order that is given, and can change much with that order.", "The remaining notes are on the crystal's structure and ground state.", "r²SCAN puts the magnetic metals Cr, Fe and Co too low in energy beside many of their compounds, so one that has been made can seem unstable, most of all where that element is among its competing phases.", "r²SCAN can give a metal moments that are too large, or that the real one lacks, and can choose the wrong order."], "values": {"plasma_frequency_eV": 1.42, "rms_fermi_velocity_1e5_m_per_s": 1.76, "resistivity_times_mean_free_path_1e-16_ohm_m2": 48.4, "lowest_plasma_frequency_eV": 1.06, "highest_plasma_frequency_eV": 1.76, "resistivity_times_mean_free_path_along_best_axis_1e-16_ohm_m2": 32.9, "resistivity_times_mean_free_path_along_worst_axis_1e-16_ohm_m2": 79.9, "spin_polarisation_of_current_percent": -4}, "structure": {"cell": {"a": 9.709, "b": 9.829, "c": 10.206}, "sites": [["Y", "8l", 0, 0.2828, 0.2297], ["Y", "8m", 0.1991, 0, 0.1857], ["Y", "8n", 0.2855, 0.315, 0], ["Fe", "4g", 0, 0.1135, 0], ["Fe", "4i", 0, 0, 0.3919], ["Bi", "2b", 0, 0.5, 0.5], ["Bi", "2d", 0.5, 0, 0.5]], "relaxed_in": "r²SCAN", "starting_structure": "a calculated one from the Alexandria database"}, "ground_state": {"method": "r²SCAN", "program": "dft", "energy_above_hull_meV_per_atom": 88, "magnetic_order": "ferromagnetic"}, "notes_on_the_results": {"notes": ["The plasma frequency is 1.76 eV along c, 1.34 along a and 1.06 along b, with a root mean square of 1.42.", "The resistivity times λ is 32.9 × 10⁻¹⁶ Ω m² along c, 52.4 along a and 79.9 along b, with a harmonic mean of 48.4.", "The mean plasma frequency is 0.98 eV for the majority spin and 1.02 eV for the minority spin, which add in squares. In these sums the two spins have 0.29 and 0.38 states per eV and atom, with root-mean-square velocities of 1.85 and 1.69 × 10⁵ m/s. With one relaxation time, the current's spin polarisation is 4%, in favour of the minority spin."]}, "run_times": {"this_property": ["r²SCAN single point with band energies, 8 runs (18 atoms, 192 k-points, spin-polarised): from 38 s (bands at 38 k-points) to 2.1 min (bands at 320 k-points) on 16 vCPUs (AMD EPYC), summing to 13 min.", "BoltzTraP2, band interpolation and Boltzmann transport, 4 runs (18 atoms, 22 bands): from 4 s (38 irreducible k-points) to 6 s (512 irreducible k-points) on 4 vCPUs (Intel Xeon), summing to 18 s.", "Together these used 3.4 vCPU-hours."]}}